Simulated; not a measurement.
{"formula": "CaMoN3", "space_group": "C2/m", "property": "Bader charges", "method": {"name": "r²SCAN, with Bader's analysis of the density", "program": "our DFT code", "known_error": "In our tests on over 100 crystals, our DFT code's and VASP's mean charges of an element differed by 0.01 e in the median, and by about 0.3 e at most, in perchlorates, where our DFT code's match a calculation with all the electrons."}, "notes": ["Sites are numbered by element in the order of the structure's list, and are given only where an element's atoms differ by 0.05 e or more.", "A Bader charge is not an oxidation state: in a salt it's usually smaller, and in an alloy it also counts how the atoms share the space.", "Our own script averages the atoms' charges, and gives any maximum of the density on a bond between two like atoms of a non-metal or metalloid to those atoms.", "The remaining notes are on the crystal's structure and ground state.", "The gap in r²SCAN is typically 20 to 30% too narrow, by our tests."], "caution": "The crystal's structure or ground state is in some doubt; see the notes after the results.", "structure": {"cell": {"a": 12.263, "b": 3.693, "c": 6.378, "beta": 104.81}, "sites": [["Ca", "4i", 0.1234, 0, 0.3312], ["Mo", "4i", 0.3492, 0, 0.1418], ["N", "4i", 0.1783, 0, 0.9859], ["N", "4i", 0.3437, 0, 0.415], ["N", "4i", 0.4973, 0, 0.8916]], "relaxed_in": "r²SCAN", "starting_structure": "a calculated one from the Materials Project"}, "values": {"mean_charges_e": {"Ca": 1.55, "Mo": 2.22, "N": -1.26}, "charges_of_unlike_sites_e": {"N1": -1.46, "N2": -1.42, "N3": -0.89}, "mean_basin_volumes_Å3": {"Ca": 13.1, "Mo": 11.3, "N": 15.2}}, "ground_state": {"method": "r²SCAN", "program": "our DFT code", "energy_above_hull_meV_per_atom": 115, "magnetic_order": "none"}, "notes_on_the_results": {"notes": ["The remaining notes are on the crystal's structure and ground state.", "Learned potentials relaxed some other structures of this formula and put them higher, and DFT didn't calculate them, so one may still be lower."]}, "run_times": {"this_property": ["Our DFT code, r²SCAN single point with Bader charges (10 atoms, 288 k-points): 22 s on 4 vCPUs (AMD EPYC)."]}}